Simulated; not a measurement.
{"property": "core-level binding energies and their shifts (XPS)", "surface": "bare anatase TiO₂(101)", "species": "thiophene (thiophene), adsorbed whole. Its S is bonded to 1 Ti of the surface.", "structure_from": "r²SCAN+rVV10 in our DFT code relaxed it, after a search with a learned potential. It's the lowest structure found in which the adsorbate stays whole, and its reactions, which may lead lower, weren't searched for. In that functional it lies at -0.68 eV from the clean slab and the free adsorbate.", "series": ["Core levels after adsorption of aromatic rings on bare anatase TiO₂(101), changing the ring", "Core levels after adsorption of thiophene on bare oxides, changing the oxide"], "slab": "The slab was cut from the bulk crystal, with 4 corrugated layers, of which the lowest is held. Its back is bare and relaxed. Here its cell has 96 O, 48 Ti, 4 C, S and 4 H in all, on 1.16 nm², which makes 0.86 of the added species per nm².", "definition": "A binding energy is the energy that takes one electron out of that atom's core shell, with the other electrons relaxed and the nuclei held, as in the main line of an X-ray photoelectron spectrum (XPS). It counts from the clean face's vacuum level, with the substrate's own lines held where they are on the clean face, as spectra are aligned in practice. A measured spectrum counts from the sample's Fermi level, and so lies several eV lower, so it's the distances between the lines here, the substrate's included, that compare with one. A shift is this line less the other, so that a positive one is a higher binding energy. Its initial-state part is the change in the depth of the shell's Kohn–Sham level without a hole, and its final-state part is the rest, which is negative where the hole is better screened. Satellites, multiplets and vibrations are left out.", "method": "Plane-wave PAW DFT in VASP 6.6.1, in r²SCAN, HSE06 and PBEsol, all on that one structure, with a cutoff of 450 eV, real-space projectors, Gaussian smearing of 0.05 eV, the Γ point, and the Coulomb kernel cut off across the vacuum. The PAW files are O, Ti_sv, C, S_GW and H. Each energy is the difference of two self-consistent total energies, with and without the hole (ΔSCF). The hole is spherical and has no spin, and the rest of the core is frozen. The runs have no spin. The electron leaves the slab. Our own classical correction turns the thin slab, with a hole in every cell, into a thick solid with one hole. It treats the hole as a charge in a layered dielectric (after Komsa and Pasquarello, Phys. Rev. Lett. 110, 095505, 2013), whose permittivity is the slab's own answer to a field in r²SCAN. With a hole the bands' fillings are held, with few or no empty bands, so VASP's warnings of too few bands and of their order are expected. The energy is minimised until a step gains under 3 meV, or for at most 16 steps (twice, if those still gain over 30), in PBEsol from the ground state's orbitals, and then in each other functional from the last one's. That aims at the state which grows out of the ground state, though where the hole pulls an empty level down, electrons can drift into it. Charges are Bader's, from critic2, and count the hole's own. They're only a rough guide to a shift, since a hole makes its atom's basin swell, and the border between two atoms of one element moves easily. So a species' gain of Bader electrons overstates what the hole draws from the slab, most of all where its atom is bonded to the surface. A bond here is a distance within about 0.4 Å of the sum of two covalent radii.", "scale": "The calculation gives only differences, so each functional is made to match one measured line of each element, which no shift depends on: S 2p3/2 at 170.2 eV in H2S gas (as given by Jolly, 1980); C 1s at 290.84 eV in CH4 gas (as given by Wang and Chong, 2025); Ti 2p3/2 at 453.8 eV from the Fermi level in titanium (as given by the X-Ray Data Booklet), with HSE06 made to match r²SCAN on TiCl4 gas instead; O 1s at 539.9 eV in H2O gas (as given by Ozaki et al., 2016). ", "known_errors": "Our lab check was on OH, water and small molecules on oxides, half of them on TiO₂. r²SCAN missed 14 measured shifts between two lines of one element in one sample by 0.30 eV on average, or 11% of their mean size (HSE06 by 0.31 eV and PBEsol by 0.29 eV), and by 1.1 at most, and had the right sign in 14 of the 14 of 0.2 eV or more. It missed 4 distances between lines of unlike elements by 0.34 eV on average, or 0.16% (HSE06 by 0.26 eV and PBEsol by 0.53 eV), and by 0.5 at most. That met our own marks. It had no case like this one, with such a species on this sort of substrate, so these values' errors may be larger. A transition metal's own line in a compound is less sure: r²SCAN missed 6 measured shifts of Ti, Cr, Fe and Co between gases by 0.45 eV on average, or 18% (HSE06 by 0.30 eV). The scale of Ti is set in a metallic crystal, and carries over to other materials less well. On such scales r²SCAN's binding energies of gases were off from measurements by -0.1 to +0.1 eV for Sn, -1.2 to -0.3 eV for Ti, -1.1 to -0.3 eV for Cr, +0.3 to +0.4 eV for Fe and +0.2 to +0.9 eV for Co (at most 0.3%), and no other element was tested. A distance between such a line and another element's has that error too, and shifts between like compounds should be surer. On the molecules by which we chose the PAW files, r²SCAN's shifts differed on average from those of all-electron PySCF, whose whole core relaxes, by 0.29 eV for S (6%; 6 molecules; 0.05 eV in the final-state part alone), 0.05 eV for C (1%; 10 molecules; 0.03 eV in the final-state part alone), 0.09 eV for Ti (3%; 3 molecules; 0.10 eV in the final-state part alone) and 0.03 eV for O (2%; 8 molecules; 0.05 eV in the final-state part alone). In tests on a few insulators and semiconductors, a line moved by 0.03 eV on average and 0.16 at most with the holes twice as far apart, at the same coverage (21 holes, in PBEsol); by 0.03 eV on average and 0.10 at most with a thicker slab (9 holes, in PBEsol); by 0.01 eV on average and 0.08 at most with a finer k-mesh (15 holes, in PBEsol); by 0.03 eV on average and 0.13 at most with a cutoff of 600 eV and exact projectors (9 holes, in r²SCAN). Between our thin slabs of one compound, the distance of the substrate's own lines from each other varies by up to about 0.4 eV (0.7 in SrTiO₃). No shift of a surface species from a free molecule was checked against measurements, and such a one also has the error of the face's vacuum level. The lines are for this coverage, and include the field of the species in the other cells. In three PBEsol tests outside metals, a quarter of the coverage moved a line by 0.14 to 0.37 eV, or 14 to 27% of the species' change to the vacuum level. A line also depends on its structure: bonds 0.02 Å shorter moved one molecule's Hf 4f by 0.22 eV.", "substrate": {"about": "Its own lines are of a hole on one atom near the clean slab's middle, which is only 6 Å under its outermost atoms, moved by their initial-state shifts to the mean of that element's atoms there.", "binding_energy_eV": {"Ti 2p3/2": {"r²SCAN": 463.4, "HSE06": 463.7, "PBEsol": 462.98}, "O 1s": {"r²SCAN": 535.58, "HSE06": 535.64, "PBEsol": 535.67}}, "electronic_permittivity_in_the_slab's_middle_in_r²SCAN": 5.3, "change_of_the_vacuum_level_from_the_clean_face's_in_r²SCAN_eV": -0.42}, "lines": [{"line": "S 2p3/2", "atom": "S1", "which_is": "S in thiophene, bonded to 2 C, and to Ti of the surface", "atoms_like_it_with_itself": 1, "bond_lengths_ang": {"C": [1.72, 1.72], "surface Ti": [2.88]}, "height_over_the_clean_face's_outermost_heavy_atom_ang": 2.0, "binding_energy_eV": {"r²SCAN": 169.48, "HSE06": 169.55, "PBEsol": 169.46}, "shifts": [{"from": "free thiophene's S bonded to 2 C", "eV": {"r²SCAN": -0.36, "HSE06": -0.31, "PBEsol": -0.44}, "initial-state_part_in_r²SCAN_eV": 0.93, "final-state_part_in_r²SCAN_eV": -1.29}], "in_r²SCAN": {"bader_charge_without_and_with_the_hole_e": [0.21, 0.01], "species'_gain_of_bader_electrons_with_the_hole": 0.12, "correction_for_the_hole's_images_already_included_eV": 3.64}}, {"line": "C 1s", "atom": "C2", "which_is": "C in thiophene, bonded to H, C and S", "atoms_like_it_with_itself": 2, "bond_lengths_ang": {"H": [1.08], "C": [1.36], "S": [1.72]}, "height_over_the_clean_face's_outermost_heavy_atom_ang": 2.3, "binding_energy_eV": {"r²SCAN": 290.23, "HSE06": 290.33, "PBEsol": 290.26}, "shifts": [{"from": "free thiophene's C bonded to H, C and S", "eV": {"r²SCAN": -0.49, "HSE06": -0.45, "PBEsol": -0.56}, "initial-state_part_in_r²SCAN_eV": 0.7, "final-state_part_in_r²SCAN_eV": -1.19}], "in_r²SCAN": {"bader_charge_without_and_with_the_hole_e": [-0.29, -1.25], "species'_gain_of_bader_electrons_with_the_hole": 0.1, "correction_for_the_hole's_images_already_included_eV": 3.68}}, {"line": "C 1s", "atom": "C3", "which_is": "C in thiophene, bonded to H and 2 C", "atoms_like_it_with_itself": 2, "bond_lengths_ang": {"H": [1.08], "C": [1.36, 1.43]}, "height_over_the_clean_face's_outermost_heavy_atom_ang": 2.7, "binding_energy_eV": {"r²SCAN": 290.03, "HSE06": 290.12, "PBEsol": 290.03}, "shifts": [{"from": "free thiophene's C bonded to H and 2 C", "eV": {"r²SCAN": -0.42, "HSE06": -0.37, "PBEsol": -0.49}, "initial-state_part_in_r²SCAN_eV": 0.76, "final-state_part_in_r²SCAN_eV": -1.18}], "in_r²SCAN": {"bader_charge_without_and_with_the_hole_e": [0.1, -1.2], "species'_gain_of_bader_electrons_with_the_hole": 0.11, "correction_for_the_hole's_images_already_included_eV": 3.7}}, {"line": "Ti 2p3/2", "atom": "Ti4", "which_is": "surface Ti bonded to 5 O, and to S of the species", "atoms_like_it_with_itself": 1, "bond_lengths_ang": {"O": [1.81, 1.84, 1.97, 1.97, 2.04], "species S": [2.88]}, "height_over_the_clean_face's_outermost_heavy_atom_ang": -0.8, "doubt": "Its energy was slow to settle, probably as electrons drifted into a level that the hole pulls down. So every functional's value may include some or all of that transfer, and a measured line may be split, or lie higher. ", "binding_energy_eV": {"r²SCAN": 463.26, "HSE06": 463.51, "PBEsol": 462.88}, "shifts": [{"from": "the substrate's own line", "eV": {"r²SCAN": -0.14, "HSE06": -0.18, "PBEsol": -0.1}, "initial-state_part_in_r²SCAN_eV": -0.26, "final-state_part_in_r²SCAN_eV": 0.12}], "in_r²SCAN": {"bader_charge_without_and_with_the_hole_e": [2.26, 2.04], "correction_for_the_hole's_images_already_included_eV": 3.19}}], "agreement_of_the_functionals": {"shifts_whose_sign_they_agree_on": 4, "shifts_whose_sign_they_disagree_on": 0, "their_mean_span": "0.11 eV, or 30% of the shifts' mean size"}, "clean_face's_top_atoms'_binding_energies_in_r²SCAN_eV": ["Ti bonded to 5 O, 0.9 Å deep: 463.26", "Ti bonded to 6 O, 1.4 Å deep: 463.46"], "structure": {"about": "In Å, with z along the outward normal. The atoms with lines are numbered, and the rest of the species and the slab's nearest atoms follow.", "cell_ang": [[11.325, 0.0, 0.0], [0.0, 10.247, 0.0], [0.0, 0.0, 26.0]], "atoms": ["S1 0.00 0.00 0.00", "C2 0.79 -1.49 0.32", "C3 2.10 -1.28 0.66", "Ti4 -0.14 0.57 -2.82", "C 2.46 0.10 0.63", "C 1.43 0.91 0.29", "H 2.79 -2.08 0.88", "H 3.45 0.47 0.87", "H 1.42 1.98 0.15", "H 0.26 -2.42 0.22", "O -0.15 1.51 -4.36", "O -0.16 2.22 -2.01", "O -2.04 0.07 -2.68", "O 1.76 0.07 -2.73", "O -0.14 -1.38 -3.43", "O 1.76 -2.96 -2.05", "Ti -0.14 3.35 -3.44", "Ti -2.02 -1.77 -3.44", "Ti 1.75 -1.77 -3.46", "O 3.63 2.17 -2.02", "O -2.02 -2.95 -2.02"]}, "run_times": ["the ground state of a slab in VASP, in PBEsol and then r²SCAN and then HSE06, with its answer to a field (153 atoms): 5,174 s on 16 vCPUs (AMD EPYC).", "a core hole of a slab in VASP, in PBEsol and then r²SCAN and then HSE06, 4 runs (153 atoms): 1,926 to 2,319 s each on 16 vCPUs (AMD EPYC, Intel Xeon)."]}